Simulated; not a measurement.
{"formula": "Ba8Bi4O17", "space_group": "P1", "property": "Seebeck coefficient against doping and temperature", "of": {"carriers": "electrons"}, "method": {"name": "Boltzmann equation at a constant relaxation time, on r²SCAN's bands with spin–orbit coupling", "program": "The DFT code and BoltzTraP2 26.3.1", "known_error": "In our only tests with gaps over 1 eV in r²SCAN, on three oxides and TiCoSb, whose gaps reach 2.2 eV, it fell short of all 14 measured coefficients, typically by a third. Our checks add no k-points between the lines that a note describes, so a value can occasionally be off by several times what they show, above all where many bands cross near an edge, as in a supercell."}, "notes": ["Each mass is that of one parabolic band with as many electrons and the same conductivity or Seebeck coefficient. Those are of the electrons alone, and count the undoped crystal's own among them.", "While one sign of carrier conducts, the coefficient depends on how the relaxation time changes with energy, and not on its length. The second set of values has scattering in proportion to the density of states, which in doped crystals missed measurements by more, nearly always falling short, and sometimes had the wrong sign.", "The highest power factor is sought among the dopings of 10¹⁷ to 10²¹ per cm³ that give the coefficient the carriers' own sign, and leave the Fermi level within 0.5 eV of the gap.", "Doping only moves the Fermi level in the static crystal's bands, which is crude at 10²¹ per cm³. Phonon drag and polarons are left out, and whether the crystal can be so doped or so heated isn't calculated.", "The remaining notes are on the crystal's structure and ground state.", "The gap in r²SCAN is typically 20 to 30% too narrow, by our tests."], "caution": "Some of these results are doubtful; see the notes after them.", "values": {"net_doping_per_cm3": [1e+18, 1e+19, 1e+20, 1e+21], "seebeck_coefficient_microvolt_per_K": {"300 K": [-497, -300, -125, -17], "600 K": [-581, -384, -193, -29], "900 K": [-608, -424, -229, -43]}, "seebeck_coefficient_with_scattering_by_density_of_states_microvolt_per_K": {"300 K": [-467, -268, -84, 31], "600 K": [-542, -344, -157, 21], "900 K": [-566, -386, -193, 4]}, "seebeck_coefficient_by_axis_microvolt_per_K": {"best conducting": {"300 K": [-495, -298, -121, -18], "600 K": [-578, -380, -190, -29], "900 K": [-606, -422, -226, -43]}, "second": {"300 K": [-500, -304, -130, -16], "600 K": [-586, -388, -196, -28], "900 K": [-610, -427, -231, -43]}, "third": {"300 K": [-419, -226, -89, -111], "600 K": [-629, -438, -308, -155], "900 K": [-765, -604, -419, null]}}, "conductivity_over_relaxation_time_1e18_per_ohm_m_s": {"300 K": [0.042, 0.42, 4.2, 32], "600 K": [0.041, 0.41, 4.0, 29], "900 K": [0.039, 0.38, 3.7, 25]}, "conductivity_over_relaxation_time_by_axis_1e18_per_ohm_m_s": {"best conducting": {"300 K": [0.07, 0.7, 6.7, 49], "600 K": [0.065, 0.65, 6.3, 45], "900 K": [0.061, 0.59, 5.8, 39]}, "second": {"300 K": [0.057, 0.57, 5.8, 47], "600 K": [0.057, 0.57, 5.7, 42], "900 K": [0.055, 0.54, 5.3, 36]}, "third": {"300 K": [5.6e-05, 0.0005, 0.0028, 0.23], "600 K": [3.9e-05, 0.00038, 0.0036, 0.22], "900 K": [6.7e-05, 0.00065, 0.0073, null]}}, "undoped_seebeck_coefficient_microvolt_per_K": {"600 K": -157, "900 K": -124}, "undoped_seebeck_coefficient_with_scattering_by_density_of_states_microvolt_per_K": {"600 K": -56, "900 K": -4}, "undoped_seebeck_coefficient_by_axis_microvolt_per_K": {"best conducting": {"600 K": -204, "900 K": -150}, "second": {"600 K": -109, "900 K": -97}, "third": {"600 K": 607, "900 K": null}}, "undoped_conductivity_over_relaxation_time_1e18_per_ohm_m_s": {"600 K": 0.00013, "900 K": 0.0072}, "undoped_conductivity_over_relaxation_time_by_axis_1e18_per_ohm_m_s": {"best conducting": {"600 K": 0.00019, "900 K": 0.011}, "second": {"600 K": 0.00018, "900 K": 0.011}, "third": {"600 K": 3.5e-07, "900 K": 1.9e-05}}, "undoped_carriers_of_each_sign_per_cm3": {"600 K": 1700000000000000.0, "900 K": 1.1e+17}, "fermi_level_above_the_conduction_band_bottom_eV": {"300 K": [-0.09, -0.03, 0.06, 0.34], "600 K": [-0.23, -0.11, 0.03, 0.32], "900 K": [-0.39, -0.21, -0.01, 0.3]}, "conductivity_mass_in_electron_masses": {"300 K": [0.67, 0.67, 0.68, 0.88], "600 K": [0.69, 0.69, 0.7, 0.97], "900 K": [0.74, 0.75, 0.76, 1.1]}, "seebeck_mass_in_electron_masses": {"300 K": [1.0, 1.0, 1.0, 0.57], "600 K": [0.99, 0.99, 0.97, 0.48], "900 K": [0.91, 0.91, 0.88, 0.48]}, "highest_power_factor_over_relaxation_time_1e10_W_per_m_K2_s": {"300 K": 6.5, "600 K": 15, "900 K": 21}, "doping_at_that_power_factor_per_cm3": {"300 K": 1e+20, "600 K": 2e+20, "900 K": 2e+20}, "seebeck_coefficient_at_that_power_factor_microvolt_per_K": {"300 K": -116, "600 K": -157, "900 K": -175}, "gap_of_these_bands_eV": 1.12}, "structure": {"cell": {"a": 6.281, "b": 6.312, "c": 14.055, "alpha": 102.6, "beta": 102.38, "gamma": 90.25}, "sites": [["Ba", "1a", 0, 0, 0], ["Ba", "1a", 0.0845, 0.6147, 0.1698], ["Ba", "1a", 0.1819, 0.2287, 0.321], ["Ba", "1a", 0.3598, 0.3812, 0.6905], ["Ba", "1a", 0.5073, 0.495, 0.0008], ["Ba", "1a", 0.6472, 0.7251, 0.3207], ["Ba", "1a", 0.7621, 0.3086, 0.4933], ["Ba", "1a", 0.8612, 0.9127, 0.6879], ["Bi", "1a", 0.2684, 0.805, 0.5044], ["Bi", "1a", 0.428, 0.9435, 0.8431], ["Bi", "1a", 0.5946, 0.1034, 0.1624], ["Bi", "1a", 0.9259, 0.4489, 0.8368], ["O", "1a", -0.0025, 0.5995, 0.4333], ["O", "1a", 0.0754, 0.0514, 0.5573], ["O", "1a", 0.0698, 0.5409, 0.987], ["O", "1a", 0.13, 0.6917, 0.8062], ["O", "1a", 0.1727, 0.2149, 0.8156], ["O", "1a", 0.3296, 0.9337, 0.1832], ["O", "1a", 0.4195, 0.3858, 0.1864], ["O", "1a", 0.4231, 0.7881, 0.6467], ["O", "1a", 0.4311, 0.0451, -0.0017], ["O", "1a", 0.4246, 0.0112, 0.4426], ["O", "1a", 0.4478, 0.5578, 0.4385], ["O", "1a", 0.6736, 0.6756, 0.8588], ["O", "1a", 0.7157, 0.1924, 0.8548], ["O", "1a", 0.7522, 0.8179, 0.1253], ["O", "1a", 0.7617, 0.1308, 0.3125], ["O", "1a", 0.783, 0.3551, 0.6841], ["O", "1a", 0.8417, 0.2823, 0.1337]], "relaxed_in": "r²SCAN", "starting_structure": "a calculated one from the Alexandria database"}, "ground_state": {"method": "r²SCAN", "program": "dft", "energy_above_hull_meV_per_atom": 12, "magnetic_order": "none"}, "notes_on_the_results": {"notes": ["The undoped crystal's own electrons and holes change the coefficient by 10 μV/K or more up to 10¹⁸ per cm³ at 900 K, and the second set's often at heavier doping and lower temperature too. Those values hang on the gap, and on giving electrons and holes the same relaxation time. r²SCAN usually makes a gap too narrow. HSE06 gives these bands a gap of 1.60 eV.", "The bands have a gap of 1.12 eV, against a gap of 1.18 eV without spin–orbit coupling.", "The sums count the calculated bands' states within 1.2 eV of the band edges, with BoltzTraP2's limit on the Fermi function's argument (fd._FD_XMAX) set to 60. For the second set, our script finds the mean squared velocity at each energy in bins of 0.005 meV, on up to eight randomly shifted k-meshes.", "BoltzTraP2 interpolated the bands from 616 k-points that symmetry leaves distinct, and misses further points near the edges by about 1 meV. The crystal's lattice planes lie up to 13.4 Å apart, so each k-point near a band edge was put on a line of 12 across the zone, at right angles to those planes. As a check, the sums were repeated with lines of half as many, and with a Fourier series that is smoother from one line to the next, each time with other random shifts. That changes the given tables of Seebeck coefficients and conductivities by 5% or less, with a coefficient's size taken as at least 86 μV/K and at most 500. Any that it changes by over 5%, or doesn't give, is null, as is an axis's coefficient wherever its conductivity is. So is any mass or power factor that rests on one, or itself changes by over 10%, or whose best doping isn't settled.", "The undoped values hang on the gap, and the coefficient above all on the assumption that electrons and holes have the same relaxation time. At 600 K they hold only for a perfect crystal, since a real one's defects can outnumber so few carriers. At 300 K so few carriers cross the gap that they aren't given.", "The values without an axis are for grains of all orientations side by side. In so low a symmetry the axes are the conductivity's principal ones, which are found anew at each doping and temperature. It can conduct under 5% as well along the third as it does at best, so the coefficient there is of little use, and a few carriers of the other sign can set it."]}, "run_times": {"this_property": ["r²SCAN+SOC single point with band energies, 4 runs (29 atoms, 24 k-points): from 1.8 min (bands at 46 k-points) to 4.2 min (bands at 129 k-points) on 16 vCPUs (AMD EPYC), summing to 13 min.", "r²SCAN+SOC single point with band energies, 2 runs (29 atoms, 24 k-points): 8.1 min (bands at 149 k-points) and 9.8 min (bands at 150 k-points) on 16 vCPUs (Intel Xeon).", "BoltzTraP2, band interpolation and Boltzmann transport, 3 runs (29 atoms, 16 bands): from 20 s to 28 s (both of those: 616 irreducible k-points) on 4 vCPUs (AMD EPYC), summing to 70 s.", "Together these used 8.2 vCPU-hours."]}}